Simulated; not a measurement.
{"formula": "PbO2", "space_group": "P4_2/mnm", "property": "electric field gradients and quadrupole couplings", "method": {"name": "r²SCAN", "program": "dft", "known_error": "In our tests on 74 crystals, 83 quadrupole couplings of various elements lay typically 10% from the measured ones, and within 25% four times in five, though small ones can be far off."}, "notes": ["The gradients are for atoms at rest. Vzz is the tensor's principal value of largest size. A coupling is the size of eQVzz/h, for the isotope's tabulated quadrupole moment Q (Stone, IAEA, INDC(NDS)-0833, 2021).", "Spin–orbit coupling is left out, which can move the gradients at and beside Pb. In our tests it moved some heavy elements' by next to nothing, and Bi's in Bi₂Se₃ by over half.", "We haven't compared a gradient at Pb with measurement, so the known error doesn't cover it."], "caution": "Some of these results are doubtful; see the notes after them.", "structure": {"cell": {"a": 4.987, "c": 3.403}, "sites": [["Pb", "2a", 0, 0, 0], ["O", "4f", 0.3073, 0.3073, 0]], "relaxed_in": "r²SCAN", "starting_structure": "a calculated one from the Open Quantum Materials Database"}, "values": {"sites": {"Pb": {"Vzz_1e21_V_per_m2": 12.4, "asymmetry": 0.72}, "O": {"Vzz_1e21_V_per_m2": -12.8, "asymmetry": 0.17, "Vzz_axis": "at right angles to c", "isotope": "17O", "quadrupole_coupling_size_MHz": 7.91, "highest_NQR_line_MHz": 2.36}}}, "ground_state": {"method": "r²SCAN", "program": "dft", "energy_above_hull_meV_per_atom": 0, "magnetic_order": "none"}, "notes_on_the_results": {"notes": ["By Löwdin's projections, O's p orbital along the axis of Vzz holds 1.88 electrons, and the two across it 1.55 each on average. These counts move charge from anions to cations, so they compare only between sites with like neighbours, and to about 0.03 electron. In our tests such counts followed large changes of a gradient, but not always those of about 10%.", "At Pb, a coarser mesh of k-points may change the gradient by up to a quarter, or by 0.04 × 10²¹ V/m² where it is small.", "The remaining notes are on the crystal's structure and ground state.", "The crystal's relaxation began in space group Pnnm with 6 atoms in the primitive cell, and ended within 0.03 Å of the higher symmetry of space group P4_2/mnm.", "The ground state's bands, in r²SCAN, touch or overlap only slightly, and that functional can close a real gap."]}, "run_times": {"this_property": ["r²SCAN single point with electric field gradients (6 atoms, 4,608 k-points): 13 s on 16 vCPUs (AMD EPYC).", "r²SCAN single point with electric field gradients (6 atoms, 2,106 k-points): 20 s on 4 vCPUs (AMD EPYC).", "r²SCAN single point (6 atoms, 980 k-points): 15 s on 4 vCPUs (AMD EPYC).", "Together these used 5.8 vCPU-minutes."]}}